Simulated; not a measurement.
{"formula": "K2PbZn2Se4", "space_group": "C2/m", "property": "spin–orbit splittings at the band edges", "method": {"name": "r²SCAN with spin–orbit coupling", "program": "dft", "known_error": "In our tests on 11 semiconductors with no atom heavier than tellurium, r²SCAN's split-off energies were typically 5% under the measured ones (in Carrier and Wei, arXiv:cond-mat/0403409), while its gaps are usually too narrow, and its spin splittings have had only one test against measurement (Sakano et al., arXiv:1205.3005)."}, "notes": ["The bands, and so the gap, were made self-consistent with spin–orbit coupling, with no atom moved.", "The crystal has an inversion, which with time reversal keeps every level twofold, so no band's spins are split.", "Coordinates of k are in the reciprocal axes of the conventional cell.", "The remaining notes are on the crystal's structure and ground state.", "Without spin–orbit coupling, the gap in r²SCAN+rVV10 of a compound of Pb, Bi or Po can be far wider than the real one, as it is in PbTe and Bi₂Te₃.", "With spin–orbit coupling a gap in r²SCAN+rVV10 is usually too narrow, so it needn't be nearer the real one than the gap without."], "values": {"r²SCAN_gap_without_the_coupling_eV": 1.69, "r²SCAN_gap_with_the_coupling_eV": 1.47, "valence_top_at": "near k = (0.56, 0.15, −0.54)", "conduction_bottom_at": "zone-boundary point k = (0, 0, 0.5)", "valence_spin_splitting_meV": 0, "valence_spin_splitting_coefficient_α_eV_Å": 0, "conduction_spin_splitting_meV": 0, "conduction_spin_splitting_coefficient_α_eV_Å": 0}, "structure": {"cell": {"a": 16.009, "b": 4.138, "c": 7.929, "beta": 111.03}, "sites": [["K", "4i", 0.1251, 0, 0.5381], ["Pb", "2a", 0, 0, 0], ["Zn", "4i", 0.3269, 0, 0.0224], ["Se", "4i", 0.2105, 0, 0.1768], ["Se", "4i", 0.472, 0, 0.2534]], "relaxed_in": "r²SCAN+rVV10", "starting_structure": "a calculated one from the Alexandria database"}, "ground_state": {"method": "r²SCAN+rVV10", "program": "dft", "energy_above_hull_meV_per_atom": 23, "magnetic_order": "none"}, "notes_on_the_results": {"notes": ["Without the coupling, the conduction edge at the zone-boundary point k = (0, 0, 0.5) has three levels within 985 meV. With it, the second pair of levels there lies 786 meV higher than the first, and the third 1.20 eV higher. The closest fit to one threefold level has a split-off energy of 636 meV. That doesn't count as a value, since levels so far apart may be unrelated, and fit by chance.", "Without the coupling, the valence edge isn't a threefold level that lies clear of the other bands, so it gets no split-off energy."]}, "run_times": {"this_property": ["r²SCAN single point, 2 runs (9 atoms): 10 s (48 k-points) and 31 s (160 k-points) on 4 vCPUs (Intel Xeon).", "r²SCAN single point with band energies, 3 runs (9 atoms, 48 k-points): from 14 s (bands at 45 k-points) to 27 s (bands at 89 k-points) on 4 vCPUs (Intel Xeon), summing to 65 s.", "r²SCAN+SOC single point with band energies (9 atoms, 48 k-points, with a search for the band edges over many further k-points): 8 s on 16 vCPUs (AMD EPYC).", "Together these used 9.2 vCPU-minutes."]}}